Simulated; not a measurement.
{"subject": "Diffusion of one Ir adatom on Ir(111) with Zr in a quarter of its top layer", "series": ["Ir adatoms on Ir(111), with a solute in a quarter of its top layer, in which the solute changes"], "substrate": "The cell has Ir₆₀Zr₄ and one adatom, in 10.84 × 10.84 Å at 60°, and is 22.1 Å high. It was cut from the fcc crystal (a = 3.834 Å in r²SCAN+rVV10), with close-packed rows along x, and its lowest 32 atoms are held. The added element's arrangement is a chosen model, p(2×2), and wasn't compared with others, such as mixed, clustered or misfitted ones. The clean slab was relaxed in each semilocal method, also from one random shake, which found nothing lower by over 0.02 eV. No other reconstruction was tried, whatever the real face does.", "method": {"r²SCAN+rVV10": "Plane-wave PAW in the DFT code, with a cutoff of 570 eV (the middle of a smooth one), 3 × 3 k-points centred on Γ, Gaussian smearing of 0.15 eV extrapolated to zero, and a dipole correction. Spin is collinear, with a free moment. Each site and saddle is converged to 0.03 eV/Å on DFT's own forces, and each saddle's DFT curvature along its path is negative or nearly zero, unless a doubt says otherwise. Forces had an SCF tolerance of 1e-6 eV an atom, which is looser than the default. Each energy had the default, and the program's search for lower electronic states.", "PBEsol": "Converged in the same way at its own lattice constant (-0.1%), with a cutoff of 420 eV. Its points began at r²SCAN+rVV10's, and it had no search of its own for other sites or paths.", "RPBE": "Converged in the same way at its own lattice constant (+1.4%), with a cutoff of 420 eV. Its points began at r²SCAN+rVV10's, and it had no search of its own for other sites or paths.", "search": "The learned potential PET-MAD-S v1.6.0 and then PET-OMAD-S v1.0.0, corrected to this case's 25 r²SCAN+rVV10 points, proposed the structures. From 12 unlike places it found 4 sites and traced 5 paths between sites, and 6 exchanges with one surface atom, of which DFT followed the lowest if it came within about 0.6 eV of the hops. Every energy here is DFT's, but which sites a saddle joins, and the stability of each point in other directions, rest on that corrected potential.", "left_out": "The energies have no zero-point or thermal part, and no spin–orbit coupling. The cell is neutral, and the surface has no defects but those named."}, "known_errors": ["No measurement on a strained, capped, alloyed or partly covered metal was compared. Against 87 measured barriers on flat faces, mostly of metals, r²SCAN+rVV10's median error is 26% (0.08 eV), more often too high than too low, which misses our mark of 20%. Between cases that share an adatom or a substrate and differ by over 0.1 eV, it has the right order in 169 of 186 pairs, with a mean error of 47% of the mean difference. The measurements have errors too, and those of different laboratories sometimes differ severalfold. On the 67 that all three have, the median errors are 25% in r²SCAN+rVV10, 26% in PBEsol and 19% in RPBE.", "Against 26 measured adsorption energies of metal atoms, nearly all on metals, r²SCAN+rVV10's median error is 26% (0.53 eV; always guessing the measured median gives 15%), and it binds too strongly in 21. That misses our mark of 10%.", "A harder search from other starts, begun on another potential, was made for 24 random cases of this sort. It changed none of 31 barriers by over 0.03 eV, and 2 more had a value in only one of the searches. Rearranged structures are only met by chance, and it met one over 0.1 eV below the usual search's lowest in 1 of those cases. In one its lowest site was 1.6 eV (20%) higher.", "In 15 random cases on flat metals, two more layers with a finer k-mesh and more vacuum changed barriers by a mean of 0.01 eV (2% of their mean size) and at most 0.03 eV, and adsorption energies by a mean of 0.04 eV (1% or less of their mean size) and at most 0.14 eV. In 1 case the larger cell gave no barrier. In one more the two cells' lowest sites were unlike structures, 2.8 eV apart.", "In 11 random cases on flat metals, a wider cell changed barriers by a mean of 0.01 eV (3% of their mean size) and at most 0.07 eV, and adsorption energies by a mean of 0.04 eV (1% of their mean size) and at most 0.11 eV. In one more the two cells' lowest sites were unlike structures, 1.1 eV apart."], "meanings": "An adsorption energy is from the clean slab and the free atom, and is negative where the atom binds. A barrier for hopping is the highest saddle on the lowest route that was found from the adatom's lowest site to a copy of it, less that site's energy. A structure counts as rearranged, and not as a site, if an atom of the slab has left its place, or if the adatom lies over 2 Å below where it would touch the slab from above (by covalent radii). In an exchange the adatom takes a surface atom's place, and that atom becomes the adatom. Its barrier also counts from the lowest site.", "energies_eV": {"barrier for hopping, in the easiest direction": {"r²SCAN+rVV10": 0.822, "PBEsol": 0.838, "RPBE": 0.712}, "barrier for exchange with a surface atom": {"r²SCAN+rVV10": 1.241, "PBEsol": 1.272, "RPBE": 1.055}, "adsorption energy": {"r²SCAN+rVV10": -5.888, "PBEsol": -6.6, "RPBE": -5.187}}, "agreement_between_methods": ["The barrier for hopping spans 0.126 eV among these 3 methods, or 16% of their mean size.", "The adsorption energy spans 1.413 eV among these 3 methods, or 24% of their mean size.", "Of the easiest hop and exchange, the easiest hop is lower in r²SCAN+rVV10, PBEsol and RPBE.", "They agree on the sign of each energy that more than one of them gives."], "rates_per_second": {"about": "At 25, 100, 250 and 400 °C, for crossing one copy of that saddle from the site that its barrier counts from, by transition-state theory with no tunnelling or recrossing. Every method takes r²SCAN+rVV10's prefactors, which treat the adatom alone, on a held slab, as a quantum harmonic oscillator. The prefactors haven't been checked against measurements, and an error of 0.1 eV in a barrier changes a rate 49-fold at 25 °C and 5.6-fold at 400 °C.", "hopping, in the easiest direction": {"prefactor": "1.6e12, 1.6e12, 1.6e12, 1.6e12 (from vibrations of 2.1, 2.1 and 4.8 THz at the site, and 2.8 and 5.0 THz across the saddle)", "r²SCAN+rVV10": "2.0e-2, 1.2e1, 1.9e4, 1.1e6", "PBEsol": "1.1e-2, 7.6e0, 1.3e4, 8.4e5", "RPBE": "1.5e0, 3.8e2, 2.2e5, 7.4e6", "fastest_over_slowest": "1.3e2, 50, 16, 8.8"}, "exchange with a surface atom": {"prefactor": "1.6e12, 1.6e12, 1.6e12, 1.6e12 (assumed to be that for hopping in the easiest direction, so these rates may be tenfold off or more)", "r²SCAN+rVV10": "1.7e-9, 2.7e-5, 1.8e0, 8.1e2", "PBEsol": "5.0e-10, 1.0e-5, 8.8e-1, 4.7e2", "RPBE": "2.3e-6, 8.9e-3, 1.1e2, 2.0e4", "fastest_over_slowest": "4.7e3, 8.5e2, 1.2e2, 42"}}, "routes_in_r²SCAN+rVV10": {"barrier for hopping, in the easiest direction": "Routes of this height span the whole plane. On the corrected potential one of them has 4 moves, of 1.0, 2.1, 2.1 and 1.0 Å, and advances by (2.7, 4.7) Å.", "barrier for exchange with a surface atom": "On the corrected potential the Ir atom that is pushed out ends 3.1 Å from where the adatom was."}, "sites_and_saddles_in_r²SCAN+rVV10": {"lowest site": {"place": "an fcc hollow (above no atom of the second layer)", "nearest_neighbours_A": "3 Ir at 2.49", "height_over_the_clean_slab's_outermost_atom_A": 1.59, "most_displaced_atom_of_the_slab": "Ir, by 0.09 Å", "adatom's_Bader_charge_e": -0.32, "adatom's_Hirshfeld_moment_muB": 1.02, "cell's_moment_muB": 1.87, "change_in_the_work_function_eV": -0.29, "atoms_around_the_adatom_A": "Ir 0.00 0.00 0.00; Ir 1.41 -0.82 -1.87; Ir 0.00 1.63 -1.87; Ir -1.42 -0.82 -1.87; Zr 2.73 1.57 -1.59; Zr 0.00 -3.15 -1.59; Zr -2.73 1.57 -1.59"}, "saddle of the hop": {"energy_over_the_lowest_site_eV": 0.822, "place": "0.3 Å from a bridge", "nearest_neighbours_A": "1 Ir at 2.40, 1 Zr at 2.45", "height_over_the_clean_slab's_outermost_atom_A": 1.74, "most_displaced_atom_of_the_slab": "Zr, by 0.14 Å", "adatom's_Bader_charge_e": -0.46, "adatom's_Hirshfeld_moment_muB": 0.74, "cell's_moment_muB": 0.87, "change_in_the_work_function_eV": -0.19, "adatom's_rough_share_of_the_motion_along_the_path": 0.95, "atoms_around_the_adatom_A": "Ir 0.00 0.00 0.00; Ir -0.56 0.94 -2.13; Zr 0.90 -1.55 -1.67; Ir -1.84 -1.41 -2.05; Ir 2.20 0.87 -2.05; Ir -3.22 0.90 -2.11; Ir 0.85 3.30 -2.11; Zr -1.86 3.25 -1.76"}, "saddle of the exchange": {"energy_over_the_lowest_site_eV": 1.241, "nearest_neighbours_A": "1 Ir at 2.36, 2 Ir at 2.50, 2 Zr at 2.77", "height_over_the_clean_slab's_outermost_atom_A": 0.59, "most_displaced_atom_of_the_slab": "Ir, by 2.45 Å, with its neighbours 1 Ir at 2.36, 2 Ir at 2.45 Å", "adatom's_Bader_charge_e": -0.49, "adatom's_Hirshfeld_moment_muB": 0.22, "cell's_moment_muB": 1.35, "change_in_the_work_function_eV": -0.03, "adatom's_rough_share_of_the_motion_along_the_path": 0.87, "atoms_around_the_adatom_A": "Ir 0.00 0.00 0.00; Ir -1.88 -1.08 0.93; Ir 2.29 -0.27 -0.96; Ir 0.91 2.12 -0.96; Zr 0.79 -2.57 -0.64; Zr -1.84 1.97 -0.64; Ir -0.50 1.27 -3.11; Ir 0.85 -1.07 -3.11; Ir -1.92 -2.70 -0.92; Ir -3.29 -0.31 -0.92; Ir -1.86 -1.08 -3.10; Ir 2.20 1.27 -3.14"}, "other site 1": {"energy_over_the_lowest_site_eV": 0.027, "place": "an hcp hollow (above an atom of the second layer)", "nearest_neighbours_A": "3 Ir at 2.49", "height_over_the_clean_slab's_outermost_atom_A": 1.59, "most_displaced_atom_of_the_slab": "Ir, by 0.08 Å", "adatom's_Bader_charge_e": -0.32, "adatom's_Hirshfeld_moment_muB": 1.29, "cell's_moment_muB": 2.23, "change_in_the_work_function_eV": -0.3, "atoms_around_the_adatom_A": "Ir 0.00 0.00 0.00; Ir 1.39 0.80 -1.91; Ir 0.00 -1.61 -1.91; Ir -1.39 0.80 -1.91; Zr 2.72 -1.57 -1.59; Zr 0.00 3.15 -1.59; Zr -2.72 -1.57 -1.59; Ir 0.00 0.00 -4.11"}}, "clean_surface": {"work_function_eV": {"r²SCAN+rVV10": 4.77, "PBEsol": 4.76, "RPBE": 4.52}, "top_layer's_d_band_centre_from_the_Fermi_level_eV": {"r²SCAN+rVV10": {"Ir": -2.16, "Zr": 1.12}}}, "free_atom": {"moment_muB": {"r²SCAN+rVV10": 3.0, "PBEsol": 3.0, "RPBE": 3.0}}, "notes_on_the_results": {"doubts": ["The methods give the adatom unlike spins at its lowest site, with 1.0 μB in r²SCAN+rVV10, 0.0 μB in PBEsol and 0.0 μB in RPBE."]}, "run_times": ["r²SCAN+rVV10 relaxation of a bulk metal in the DFT code (1 atoms): 12 s on 8 vCPUs (AMD EPYC).", "r²SCAN+rVV10 relaxation of a clean slab (64 atoms): 1,778 s on 16 vCPUs (AMD EPYC).", "search for sites and paths on the learned potential PET-MAD-S v1.6.0 (65 atoms): 315 s on 8 vCPUs (Intel Xeon).", "r²SCAN+rVV10 single points that steer the search in the DFT code, 6 runs (65 atoms): 202 to 445 s each on 16 vCPUs (AMD EPYC, Intel Xeon).", "search for sites and paths on the learned potential PET-OMAD-S v1.0.0, corrected to the DFT points so far, 3 runs (65 atoms): 158 to 268 s each on 8 vCPUs (AMD EPYC).", "r²SCAN+rVV10 points that settle a minimum, and its search for lower states, in the DFT code, 2 runs (65 atoms): 1,145 to 2,308 s each on 16 vCPUs (AMD EPYC, Intel Xeon).", "r²SCAN+rVV10 points that settle a saddle, and its search for lower states, in the DFT code, 3 runs (65 atoms): 1,042 to 1,899 s each on 16 vCPUs (AMD EPYC, Intel Xeon).", "r²SCAN+rVV10 single point of a clean slab, with the search for lower states, in the DFT code (64 atoms): 1,774 s on 16 vCPUs (AMD EPYC).", "r²SCAN+rVV10 states of a free atom in the DFT code (1 atoms): 242 s on 8 vCPUs (AMD EPYC).", "r²SCAN+rVV10 single points for the adatom's vibrations in the DFT code, 2 runs (65 atoms): 676 to 735 s each on 16 vCPUs (AMD EPYC, Intel Xeon).", "PBEsol relaxation of a bulk metal in the DFT code (1 atoms): 8 s on 8 vCPUs (AMD EPYC).", "PBEsol relaxation of a clean slab, 2 runs (64 atoms): 45 to 200 s each on 16 vCPUs (AMD EPYC, Intel Xeon).", "PBEsol single point of a clean slab, with the search for lower states, in the DFT code (64 atoms): 180 s on 16 vCPUs (AMD EPYC).", "PBEsol states of a free atom in the DFT code (1 atoms): 30 s on 8 vCPUs (AMD EPYC).", "PBEsol points that settle a minimum, and its search for lower states, in the DFT code, 2 runs (65 atoms): 258 to 270 s each on 16 vCPUs (AMD EPYC).", "PBEsol points that settle a saddle, and its search for lower states, in the DFT code, 2 runs (65 atoms): 370 to 666 s each on 16 vCPUs (AMD EPYC, Intel Xeon).", "RPBE relaxation of a bulk metal in the DFT code (1 atoms): 9 s on 8 vCPUs (AMD EPYC).", "RPBE relaxation of a clean slab, 2 runs (64 atoms): 24 to 326 s each on 16 vCPUs (AMD EPYC).", "RPBE single point of a clean slab, with the search for lower states, in the DFT code (64 atoms): 202 s on 16 vCPUs (AMD EPYC).", "RPBE states of a free atom in the DFT code (1 atoms): 49 s on 8 vCPUs (AMD EPYC).", "RPBE points that settle a minimum, and its search for lower states, in the DFT code, 2 runs (65 atoms): 271 to 1,113 s each on 16 vCPUs (AMD EPYC, Intel Xeon).", "RPBE points that settle a saddle, and its search for lower states, in the DFT code, 2 runs (65 atoms): 460 to 684 s each on 16 vCPUs (AMD EPYC)."]}